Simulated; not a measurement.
{"fragment": "COH", "formula": "CHO", "face": "ZrSi₂(021)", "about": "Part of a network of reactions for the thermal atomic layer deposition of ZrSi2 on itself. The slab was cut from the crystal at rev-vdW-DF2's lattice (a = 3.698, b = 14.789, c = 3.674 Å), and is 8.9 Å thick, with its lowest 56% of atoms held and Si outermost. In rev-vdW-DF2 it had the lowest surface energy, by only 2.8%, of 36 endings of 9 low-index faces that aren't polar, each in its smallest cell, at chemical potentials midway between those of the film's equilibria with its two neighbouring solids. In rev-vdW-DF2's tests of this slab with Cl, CO and an adatom, a finer k-mesh than the energies' moved an energy of adsorption by up to 0.02 eV (1.3%), a wider cell (where the site was the same) by 0.03 eV (2.3%), and more held layers by 0.10 eV (7.1%), where the percentages are of those energies' mean size. By rev-vdW-DF2's static energies this ending would take up more Si even at the film's Si-poor limit, so a lone fragment here binds to a face that would probably be partly covered.", "method": "Plane-wave PAW DFT. rev-vdW-DF2 made the structures and vibrations, from starts that learned potentials proposed, and r²SCAN+rVV10, optB88-vdW and RPBE are single points on those structures. optB88-vdW is close kin to rev-vdW-DF2, so their agreement shows little, and RPBE has no dispersion, so it binds large fragments too weakly. A star marks what is adsorbed. Each fragment is alone in its cell on a clean face, where a film that grows is crowded and rough. Energies are electronic, with no zero-point energy unless they say so. The slab is Zr18Si36, with its lowest 30 atoms held, in a cell of 0.92 nm² by 25 Å, with a dipole correction. Its k-mesh is 2×2 shifted for structures and 3×3 for energies, which are extrapolated from a Gaussian smearing of 0.2 eV. Each energy had a search for lower electronic states. rev-vdW-DF2's also tested for a magnet, and the other methods have spin only where it found one. Free molecules and solids were relaxed in rev-vdW-DF2 too, in cells and meshes of their own, and each method has one cutoff for them and the slab. Atoms count as bonded within 1.22 times the sum of their covalent radii plus 0.1 Å, and hollows of different stacking aren't told apart. Wavenumbers are with the slab held still, so by the reduced mass the stretch of a bond to one of its atoms is too low, by up to about half where that atom is much the lighter.", "search": "The learned potential PET-MAD relaxed 40 starts, which were made by docking it at random sites. It then tried 16 changes to the lowest. Another learned potential relaxed 96 more starts. DFT relaxed 5 of the proposed structures.", "known_errors": ["Against 9 binding energies of H, O and small molecules on Ru, Rh and Ir, derived from measurements, the mean absolute error was 0.33 eV (29% of the mean size) in rev-vdW-DF2, 0.49 (43%) in r²SCAN+rVV10, 0.33 (29%) in optB88-vdW and 0.29 (25%) in RPBE. In rev-vdW-DF2, all of them were too strong. RPBE's error is mostly that of NH₃ and two alkanes, which it binds too weakly or not at all. In rev-vdW-DF2, 7 differences between them of over 0.2 eV (0.61 on average) were 25% off, and 100% had the right sign. So rev-vdW-DF2 missed our pass mark (0.2 eV and 25%, with differences under 50% off and 85% right in sign). Trends between faces are barely tested. No measured case had a halogen, a precursor or a large ligand, or was on Mo or a compound.", "A random 75 early fragments were searched again, about three times as hard and from another seed. In rev-vdW-DF2 that found a state over 0.1 eV lower (3% of a mean formation energy) in 6 of them, by at most 0.8 eV. The larger ones among them had had about 50 to 65 starts on PET-MAD, where later ones have 112."], "first_starts_that_became_something_else_on_PET-MAD": {"CO* + H*": 1}, "formation_energy_eV": {"reaction": "CH4(g) + H2O(g) → COH* + 2.5 H2(g)", "rev-vdW-DF2": 1.92, "r²SCAN+rVV10": 2.1, "optB88-vdW": 1.91, "RPBE": 2.47, "range": "0.56 eV, 27% of their mean size (0.19 eV without RPBE)", "signs": "agree"}, "in_rev-vdW-DF2": {"bonded": "C to 2 Si and 2 Zr", "bonds_to_the_slab_Å": {"C1–Si(s)": [1.9, 1.94], "C1–Zr(s)": [2.59, 2.6]}, "own_bonds_Å": {"C1–O2": 1.42, "O2–H3": 0.98}, "bader_charge_e": -1.64, "bader_charges_e": {"C1": -1.16, "O2": -1.03, "H3": 0.55}, "work_function_eV": {"clean": 4.95, "with_it": 4.79}, "d_band_centre_of_the_bonded_atoms_when_clean_eV": 1.29, "largest_move_of_a_slab_atom_Å": 0.14, "wavenumbers_cm-1": "80 199 223 300 320 583 936 1217 3575", "poses_and_their_eV_above_it_on_the_structures_mesh": [["C to 2 Si and 2 Zr", 0.0], ["C to 2 Si and 2 Zr", 0.09], ["C to 1 Si and 2 Zr; O to 1 Zr", 0.26], ["C to 1 Si and 2 Zr; O to 1 Zr", 0.46]], "structure_Å": "C1 0.00 0.00 0.43; O2 -0.04 0.02 1.85; H3 -0.81 0.55 2.14; Zr(s) 1.30 1.42 -1.31; Zr(s) -0.82 -1.74 -1.31; Si(s) -1.39 0.94 -0.45; Si(s) 1.58 -1.06 0.04"}, "run_times": ["a search for a fragment's poses with the learned potential PET-MAD (57 atoms): 232 s on 16 vCPUs (Intel Xeon).", "relaxations with a learned potential, and not DFT (57 atoms): 12 s on one shared H100.", "rev-vdW-DF2 relaxation of a slab, 6 runs (54 to 57 atoms): 18 to 119 s each on 16 vCPUs (AMD EPYC, Intel Xeon).", "rev-vdW-DF2 single point on a slab, with a search for lower electronic states, 3 runs (54 to 57 atoms): 11 to 136 s each on 16 vCPUs (AMD EPYC, Intel Xeon).", "r²SCAN+rVV10 single point on a slab, with a search for lower electronic states, 2 runs (54 to 57 atoms): 63 to 105 s each on 16 vCPUs (AMD EPYC, Intel Xeon).", "optB88-vdW single point on a slab, with a search for lower electronic states, 2 runs (54 to 57 atoms): 32 to 50 s each on 16 vCPUs (AMD EPYC, Intel Xeon).", "RPBE single point on a slab, with a search for lower electronic states, 2 runs (54 to 57 atoms): 16 to 41 s each on 16 vCPUs (AMD EPYC, Intel Xeon).", "rev-vdW-DF2 force constants of an adsorbate by finite differences in the DFT code (57 atoms): 168 s on 16 vCPUs (Intel Xeon)."]}